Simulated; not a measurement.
{"film": "amorphous InGaZnO₄ of low density (4.75 g/cm³)", "defect": "one added H", "series": "Added H atoms in amorphous InGaZnO₄ of low density (4.75 g/cm³), from site to site", "method": "Plane-wave PAW DFT in our DFT code, at the one k-point (¼, ¼, ¼) and at the film's own fixed lattice. r²SCAN found the structures, with the middle of a smooth cutoff at 330 eV in the searches and then at 540 eV. HSE06, DD-PBE0 and HISS are single points at those structures, at 510 eV. DD-PBE0 has 1/ε∞ = 0.337 of exact exchange, by the film's calculated ε∞, and HISS is a double range-separated hybrid. An even number of electrons was relaxed without spin, and then tested for a lower magnetic state in r²SCAN, but in the hybrids only at saddles with a narrow gap. \"HSE06, relaxed\" is no single point, but has each structure converged again in HSE06. At each charge DFT relaxed starting structures about the site, and for a full shell that stayed there a learned potential proposed more. The lowest form at the site was taken, which needn't be the lowest in the cell. Where hops were searched, it then settled, step by step, into any lower minimum that it reaches with its electrons kept, either over less than 0.2 eV or, if that minimum is no hop away, by a way no higher than its lowest hop. Values are for the settled form unless they say otherwise. H was searched throughout one sphere, of radius 3.5 Å about an O, so its forms lie at different places. At +1 it's a hydroxyl. At −1 it was searched as H⁻ on metal, and separately as a hydroxyl beside two electrons that metals trap within 4.2 Å of the H, and a level takes the lower of those in each method unless it says otherwise. That second search mostly began by drawing two metals together as the O between them made way. It had no learned potential, hops or settling, so how fast its form arises is unknown, and charge 0 wasn't started from it. A hop moves an O or H by over 1.5 Å to another site, or changes what an H is bonded to. It keeps any trapped electrons at every minimum and saddle on its way, and in r²SCAN has a barrier back of at least 0.15 eV. Its barrier is r²SCAN's highest saddle over the start, with no zero-point energy or correction for images. Where it has several, those within 0.1 eV of that one were tested too, and some lower ones, as where its prefactor is large. Its rate adds the waiting time over any of them that lengthens the wait by a quarter or more in some method. An untested one may still be the slowest. A rate is along that one way, and counts no time in any minimum but the start. A hop's end may fall further. A single hop may be undone, so these aren't the activation energies of diffusion. Climbing-image nudged elastic bands (NEBs) ran towards the likeliest neighbouring minima. A saddle was sought at each hump, and any that converged was relaxed down both sides, until saddles, or NEBs with no hump, joined the two ends, or a few rounds had run. The lowest hops found are given, with each sort of end in turn. Rates are from harmonic transition-state theory with quantum modes and no thermal expansion, times Skodje and Truhlar's tunnelling factor for a parabolic barrier. A prefactor is one saddle's rate divided by exp(−barrier/kT), so it includes the zero-point energy, which the barrier leaves out. Every method's rate has r²SCAN's prefactor, in which any other mode within 15 cm⁻¹ of zero counts as 15. The modes are the whole cell's, at the lower cutoff. Structures and charges are r²SCAN's. In, Ga and Zn count as bonded to O within 2.65, 2.35 and 2.5 Å, and to H within 2.45, 2.2 and 2.25. A bond to O is broken or made if it passes that by 0.15 Å on both sides. Coordinates are in Å from the O, the vacant site, the H or the middle of two H.", "film's_making": "The film is modelled by 8 cubic, periodic and stoichiometric cells of 168 atoms, with no surface and no hydrogen of their own. A learned potential cooled each from a melt, at 10 K/ps from 1,900 to 700 K, in a swollen box that it then released, which left it less dense, with wider voids. r²SCAN relaxed the cells to zero pressure, though a cube keeps a shear stress of about 1 GPa, and aged them: it put a vacancy (neutral, and +2) or a proton at each O, or a hydride beside each metal atom, relaxed, undid that and relaxed again, and kept any form that was over 0.04 eV lower with no O–O or metal–metal bond. A wider search can still find lower ones. A sputtered or ALD film isn't made so, and its structure may differ.", "known_errors": "At 34 sites r²SCAN's search was repeated with twice the effort and another seed. Of their 50 lowest barriers, 37 stayed within 0.05 eV. The rest moved by a median of 24%, and three several-fold, mostly as the defect began in another form. At the full cutoff and with opposite finite differences, 12 hops' r²SCAN prefactors moved by 0.08 of a decade (root mean square; 20%), but the harmonic approximation itself wasn't tested. Converged again in cells eight times as large, in r²SCAN at the lower cutoff, 61 barriers moved by 0.10 eV (root mean square; 12% of their mean), and most where the defect rearranges the film widely. Nine more had saddles whose filled level lay over r²SCAN's conduction edge or within 0.3 eV of it, and at least four of those ionised. Even with their electrons kept at the defect, the nine fell by 25% on average (17% in HSE06 at those structures), and two by over 75%. At the same structures, 31 r²SCAN barriers differed in VASP by 0.05 eV (root mean square; 6%). Against the RPA at the same structures, 36 barriers of defects with H were on average 12% lower in r²SCAN, and 7 to 8% in HSE06 and DD-PBE0, while HISS's scattered by 12%. For 24 of bare vacancies, the root mean square difference was 5% in HSE06 and DD-PBE0, 10% in r²SCAN and 14% in HISS. ", "lab_check": "We found no measurement of single hops in a film, or of H⁻'s, so only H⁺'s long-range diffusion was tested. For H⁺ in crystalline In₂O₃, HSE06's diffusivity at 450 °C was 6 times the measured one, within our bar of 30 times, but its activation energy was 44% (0.21 eV) too high, which misses our bar of 25%. In amorphous InGaZnO₄, HSE06's diffusivity (a geometric mean of eight cells) was off from four measured ones by a factor of 12 (from the logarithms' root mean square), within the bar of 30, being about 12 times too low at 100 °C and 19 times too high at 400. Its activation energy was 54% (0.44 eV) over the slope through those four, which misses the bar of 25%, and the other methods' were 46 to 68% over. The search was widened after the first comparison, in which HSE06 had a factor of 14 and 61%. The four are from one study, by way of a later paper's figure, of films rich in H whose ratio we took to be 1:1:1, and don't lie on one line: deuterium's slope up to 200 °C is 0.89 eV, and H's from 300 °C is 1.29. In crystalline ZnO, where we set no bar as measured slopes disagree, HSE06's diffusivity at 300 °C was about 85 times two measured ones, which traps may lower. Models of films' anneals and transistors' drift that were built on like calculations have missed their tests against measurements.", "cell": {"atoms": "In24 Ga24 Zn24 O96", "side_Å": 13.92, "film's_density_g/cm³": 4.75}, "site": "cell 1, site 100, an O that was chosen at random, apart from its cell's others", "charges": [{"charge": "+1", "start": {"hydrogen_is": "a hydroxyl", "hydrogen": [{"nearest_O_Å": 0.978, "next_O_Å": 1.92, "between_those_O_Å": 2.82, "nearest_O's_metals": "Zn at 2.02 Å (4 O), Zn at 2.12 Å (4 O), In at 2.15 Å (5 O)", "Bader_charge_e": 0.59}]}, "search": "18 relaxations at neighbouring places, 28 NEBs and 32 saddles", "hops": [{"hop": "the proton moves to another O", "saddles_on_the_way": 3, "at_the_highest": "H turns on its O", "H_moves_Å": [3.3], "film's_change": {"furthest_move": "In by 0.87 Å", "move_over_0.5_Å": "2 In, 1 Zn and 4 O", "bonds_broken": "4 In–O and 2 Zn–O", "bonds_made": "2 In–O"}, "saddle": {"its_unstable_mode_moves_most": "H", "hydrogen": [{"nearest_O_Å": 0.969, "next_O_Å": 2.3, "between_those_O_Å": 2.88, "nearest_O's_metals": "Ga at 1.95 Å (4 O), In at 2.14 Å (6 O)", "Bader_charge_e": 0.59}], "atoms_within_3.5_Å_of_the_moving_H_xyz": "H 0.00 0.00 0.00; O -0.77 0.00 0.59; O 0.77 2.03 -0.76; Zn 2.17 -0.78 0.19; O 1.06 -1.89 -0.84; In -2.41 -0.36 -0.75; Ga -1.23 -1.39 1.88; O 2.17 0.70 1.61; O -1.22 -0.62 -2.61; Zn -0.90 2.81 -0.08; In 0.43 1.22 2.66; Zn 0.44 -1.48 -2.60; O -1.98 1.76 -1.56; O -0.35 -2.91 1.40; O -0.69 2.71 1.83; O -0.65 -0.46 3.30; Ga -1.01 1.18 -3.09; O -2.98 -1.20 1.29; In 2.60 2.32 0.10", "imaginary_wavenumber_cm⁻¹": 227}, "end": {"hydrogen_is": "a hydroxyl", "hydrogen": [{"nearest_O_Å": 0.975, "next_O_Å": 1.92, "between_those_O_Å": 2.79, "nearest_O's_metals": "Zn at 1.95 Å (4 O), Zn at 2.02 Å (3 O), Ga at 2.07 Å (5 O)", "Bader_charge_e": 0.6}]}, "end_over_the_start_eV": {"r²SCAN": 0.33, "HSE06": 0.38, "DD-PBE0": 0.4, "HISS": 0.37, "HSE06, relaxed": 0.37}, "barrier_eV": {"r²SCAN": 0.59, "HSE06": 0.65, "DD-PBE0": 0.66, "HISS": 0.65, "HSE06, relaxed": 0.63}, "barrier's_range_across_methods": {"eV": 0.07, "percent_of_their_mean": 12}, "zero-point_change_eV": -0.03, "other_saddles_that_slow_it": [{"over_r²SCAN's_highest_eV": {"r²SCAN": 0.0, "HSE06": 0.0, "DD-PBE0": 0.04, "HISS": 0.05}, "imaginary_wavenumber_cm⁻¹": 779, "zero-point_change_eV": -0.13, "prefactor_THz": {"100 °C": 1500.0, "250 °C": 550.0, "400 °C": 330.0}}], "rates": {"100 °C": {"prefactor_THz": 99.0, "log10_of_the_rate_per_second": {"r²SCAN": 6.0, "HSE06": 5.2, "DD-PBE0": 4.9, "HISS": 5.1, "HSE06, relaxed": 5.5}, "range_in_decades": 1.1, "H's_rate_over_D's": 1.5}, "250 °C": {"prefactor_THz": 92.0, "log10_of_the_rate_per_second": {"r²SCAN": 8.2, "HSE06": 7.7, "DD-PBE0": 7.4, "HISS": 7.5, "HSE06, relaxed": 7.8}, "range_in_decades": 0.8, "H's_rate_over_D's": 1.4}, "400 °C": {"prefactor_THz": 90.0, "log10_of_the_rate_per_second": {"r²SCAN": 9.4, "HSE06": 9.0, "DD-PBE0": 8.8, "HISS": 8.9, "HSE06, relaxed": 9.1}, "range_in_decades": 0.6, "H's_rate_over_D's": 1.4}}, "notes": ["Its rates, and H's over D's (in r²SCAN), count the other saddle given too, while the barrier and the prefactor beside them are those of r²SCAN's highest alone. A height over it is from single points at both saddles, as the search left them, with spin tested only at a narrow gap. Relaxed HSE06 takes HSE06's."]}, {"hop": "the proton moves to another O", "saddles_on_the_way": 2, "H_moves_Å": [3.29], "film's_change": {"furthest_move": "In by 0.71 Å", "move_over_0.5_Å": "1 In", "bonds_made": "1 In–O"}, "saddle": {"its_unstable_mode_moves_most": "H", "hydrogen": [{"nearest_O_Å": 1.163, "next_O_Å": 1.32, "between_those_O_Å": 2.47, "nearest_O's_metals": "Zn at 2.02 Å (4 O), In at 2.16 Å (6 O), In at 2.29 Å (6 O)", "Bader_charge_e": 0.61}], "atoms_within_3.5_Å_of_the_moving_H_xyz": "H 0.00 0.00 0.00; O 0.03 1.07 0.47; O 0.17 -1.16 -0.60; Zn -0.09 1.66 -1.46; In 1.52 0.17 1.96; Ga -0.42 -2.40 0.70; O 0.23 -1.58 2.17; O 1.57 0.90 -2.06; Zn 2.23 -1.57 -0.91; In -1.54 -1.52 -1.92; O 2.96 -0.22 0.54; O -1.19 0.53 -2.81; O -2.19 -2.25 0.12; In -0.46 2.62 1.89; O -0.13 0.86 3.30", "imaginary_wavenumber_cm⁻¹": 760}, "end": {"hydrogen_is": "a hydroxyl", "hydrogen": [{"nearest_O_Å": 0.968, "next_O_Å": 2.71, "between_those_O_Å": 2.77, "nearest_O's_metals": "Zn at 2.06 Å (4 O), In at 2.19 Å (6 O), In at 2.38 Å (5 O)", "Bader_charge_e": 0.58}]}, "end_over_the_start_eV": {"r²SCAN": 0.42, "HSE06": 0.55, "DD-PBE0": 0.65, "HISS": 0.75, "HSE06, relaxed": 0.52}, "barrier_eV": {"r²SCAN": 0.64, "HSE06": 0.9, "DD-PBE0": 1.07, "HISS": 1.26, "HSE06, relaxed": 0.9}, "barrier's_range_across_methods": {"eV": 0.62, "percent_of_their_mean": 65}, "zero-point_change_eV": -0.21, "rates": {"100 °C": {"prefactor_THz": 2000.0, "log10_of_the_rate_per_second": {"r²SCAN": 6.6, "HSE06": 3.2, "DD-PBE0": 0.9, "HISS": -1.7, "HSE06, relaxed": 3.1}, "range_in_decades": 8.4, "H's_rate_over_D's": 3.0}, "250 °C": {"prefactor_THz": 460.0, "log10_of_the_rate_per_second": {"r²SCAN": 8.5, "HSE06": 6.0, "DD-PBE0": 4.4, "HISS": 2.5, "HSE06, relaxed": 6.0}, "range_in_decades": 6.0, "H's_rate_over_D's": 2.4}, "400 °C": {"prefactor_THz": 220.0, "log10_of_the_rate_per_second": {"r²SCAN": 9.5, "HSE06": 7.6, "DD-PBE0": 6.3, "HISS": 4.9, "HSE06, relaxed": 7.6}, "range_in_decades": 4.6, "H's_rate_over_D's": 2.0}}}, {"hop": "the proton moves to another O", "saddles_on_the_way": 2, "H_moves_Å": [3.25], "film's_change": {"furthest_move": "O by 0.42 Å"}, "saddle": {"its_unstable_mode_moves_most": "H", "hydrogen": [{"nearest_O_Å": 1.189, "next_O_Å": 1.29, "between_those_O_Å": 2.38, "nearest_O's_metals": "Ga at 1.89 Å (4 O), Zn at 2.03 Å (4 O), In at 2.18 Å (5 O)", "Bader_charge_e": 0.61}], "atoms_within_3.5_Å_of_the_moving_H_xyz": "H 0.00 0.00 0.00; O 0.83 0.36 0.77; O -0.42 -0.91 -0.81; In 1.50 -1.49 -0.17; Zn -2.38 -0.78 -0.45; Ga 0.22 1.40 2.22; Zn 2.05 1.87 0.17; Zn -0.36 -0.53 -2.72; O 1.20 0.57 -2.49; O -2.29 -0.99 1.44; O -1.29 2.21 1.54; O -2.93 1.03 -0.89; O 0.88 -2.78 1.42; O 0.88 3.05 -0.84; In -1.05 -2.45 2.13", "imaginary_wavenumber_cm⁻¹": 1009}, "end": {"hydrogen_is": "a hydroxyl", "hydrogen": [{"nearest_O_Å": 0.975, "next_O_Å": 2.4, "between_those_O_Å": 2.92, "nearest_O's_metals": "Ga at 1.98 Å (4 O), Zn at 2.11 Å (4 O), In at 2.24 Å (5 O)", "Bader_charge_e": 0.59}]}, "end_over_the_start_eV": {"r²SCAN": 0.37, "HSE06": 0.4, "DD-PBE0": 0.41, "HISS": 0.42, "HSE06, relaxed": 0.4}, "barrier_eV": {"r²SCAN": 0.66, "HSE06": 0.67, "DD-PBE0": 0.69, "HISS": 0.73, "HSE06, relaxed": 0.67}, "barrier's_range_across_methods": {"eV": 0.07, "percent_of_their_mean": 11}, "zero-point_change_eV": -0.1, "other_saddles_that_slow_it": [{"over_r²SCAN's_highest_eV": {"r²SCAN": -0.08, "HSE06": -0.09, "DD-PBE0": -0.09, "HISS": -0.11}, "imaginary_wavenumber_cm⁻¹": 164, "zero-point_change_eV": -0.02, "prefactor_THz": {"100 °C": 13.0, "250 °C": 12.0, "400 °C": 12.0}}], "rates": {"100 °C": {"prefactor_THz": 130.0, "log10_of_the_rate_per_second": {"r²SCAN": 5.0, "HSE06": 4.9, "DD-PBE0": 4.5, "HISS": 4.1, "HSE06, relaxed": 4.8}, "range_in_decades": 0.8, "H's_rate_over_D's": 3.1}, "250 °C": {"prefactor_THz": 38.0, "log10_of_the_rate_per_second": {"r²SCAN": 7.1, "HSE06": 7.0, "DD-PBE0": 6.8, "HISS": 6.4, "HSE06, relaxed": 7.0}, "range_in_decades": 0.6, "H's_rate_over_D's": 2.3}, "400 °C": {"prefactor_THz": 21.0, "log10_of_the_rate_per_second": {"r²SCAN": 8.3, "HSE06": 8.2, "DD-PBE0": 8.0, "HISS": 7.8, "HSE06, relaxed": 8.2}, "range_in_decades": 0.5, "H's_rate_over_D's": 2.0}}, "notes": ["Its rates, and H's over D's (in r²SCAN), count the other saddle given too, while the barrier and the prefactor beside them are those of r²SCAN's highest alone. A height over it is from single points at both saddles, as the search left them, with spin tested only at a narrow gap. Relaxed HSE06 takes HSE06's."]}]}, {"charge": "−1", "start": {"hydrogen_is": "H on metal", "hydrogen": [{"nearest_O_Å": 2.485, "its_metals": "Zn at 1.64 Å (3 O), In at 2.12 Å (4 O), Zn at 2.13 Å (4 O)", "Bader_charge_e": -0.47}]}, "search": "22 relaxations at neighbouring places, 13 NEBs and 19 saddles", "ionising": "It can give electrons to the conduction band, as it becomes a hydroxyl. In r²SCAN the lowest such way found has its top 1.23 eV over the start. That is only an upper bound, and has no rate, since the band lies well over its true edge at this k-point.", "hops": [{"hop": "H moves among the metals", "saddles_on_the_way": 1, "H_moves_Å": [3.14], "film's_change": {"furthest_move": "O by 0.96 Å", "move_over_0.5_Å": "1 O and 1 Zn", "bonds_made": "1 Zn–O"}, "saddle": {"its_unstable_mode_moves_most": "H", "hydrogen": [{"nearest_O_Å": 2.43, "its_metals": "Zn at 1.71 Å (4 O), In at 2.08 Å (4 O), In at 2.43 Å (4 O)", "Bader_charge_e": -0.49}], "atoms_within_3.5_Å_of_the_moving_H_xyz": "H 0.00 0.00 0.00; Zn -1.07 1.33 -0.17; In 1.47 -1.35 -0.62; In 0.24 -0.12 2.41; O -0.15 -1.46 -1.94; O 1.93 -0.73 1.31; O -1.05 1.37 1.84; O -0.78 1.65 -2.13; Ga -0.95 -0.04 -2.86; Zn 1.95 2.34 -0.06; O 0.31 3.17 0.12; O -3.02 1.18 -0.40; O 2.54 -0.43 -2.16", "imaginary_wavenumber_cm⁻¹": 156}, "end": {"hydrogen_is": "H on metal", "hydrogen": [{"nearest_O_Å": 2.541, "its_metals": "Zn at 1.69 Å (3 O), In at 1.93 Å (4 O)", "Bader_charge_e": -0.45}]}, "end_over_the_start_eV": {"r²SCAN": -0.36, "HSE06": -0.33, "DD-PBE0": -0.33, "HISS": -0.33, "HSE06, relaxed": -0.33}, "barrier_eV": {"r²SCAN": 0.56, "HSE06": 0.57, "DD-PBE0": 0.59, "HISS": 0.62, "HSE06, relaxed": 0.57}, "barrier's_range_across_methods": {"eV": 0.06, "percent_of_their_mean": 11}, "zero-point_change_eV": -0.04, "rates": {"100 °C": {"prefactor_THz": 17.0, "log10_of_the_rate_per_second": {"r²SCAN": 5.7, "HSE06": 5.6, "DD-PBE0": 5.2, "HISS": 4.9, "HSE06, relaxed": 5.6}, "range_in_decades": 0.8, "H's_rate_over_D's": 1.4}, "250 °C": {"prefactor_THz": 15.0, "log10_of_the_rate_per_second": {"r²SCAN": 7.8, "HSE06": 7.7, "DD-PBE0": 7.5, "HISS": 7.2, "HSE06, relaxed": 7.7}, "range_in_decades": 0.6, "H's_rate_over_D's": 1.3}, "400 °C": {"prefactor_THz": 14.0, "log10_of_the_rate_per_second": {"r²SCAN": 9.0, "HSE06": 8.9, "DD-PBE0": 8.7, "HISS": 8.5, "HSE06, relaxed": 8.9}, "range_in_decades": 0.5, "H's_rate_over_D's": 1.2}}}, {"hop": "H moves among the metals", "saddles_on_the_way": 2, "H_moves_Å": [2.93], "film's_change": {"furthest_move": "O by 1.98 Å", "move_over_0.5_Å": "2 O and 2 Zn", "bonds_broken": "1 In–O and 1 Zn–O", "bonds_made": "2 Zn–O"}, "saddle": {"its_unstable_mode_moves_most": "H", "hydrogen": [{"nearest_O_Å": 2.323, "its_metals": "Zn at 1.69 Å (3 O), Zn at 1.78 Å (3 O), In at 2.27 Å (4 O)", "Bader_charge_e": -0.46}], "atoms_within_3.5_Å_of_the_moving_H_xyz": "H 0.00 0.00 0.00; Zn -1.47 -0.14 -0.82; Zn 1.39 0.89 -0.67; In -0.07 -1.63 1.58; O 0.07 2.26 -0.55; O -1.75 -1.66 0.45; O 1.60 -1.92 0.35; O 2.63 0.65 0.83; O -0.97 0.44 -2.72; In -1.04 2.62 1.21; O 0.73 -0.41 3.16; In 1.51 -2.75 -1.51", "imaginary_wavenumber_cm⁻¹": 91}, "end": {"hydrogen_is": "H on metal", "hydrogen": [{"nearest_O_Å": 2.4, "its_metals": "Zn at 1.77 Å (3 O), In at 1.95 Å (5 O), In at 2.34 Å (4 O)", "Bader_charge_e": -0.48}]}, "end_over_the_start_eV": {"r²SCAN": 0.2, "HSE06": 0.13, "DD-PBE0": 0.11, "HISS": 0.14, "HSE06, relaxed": 0.13}, "barrier_eV": {"r²SCAN": 0.63, "HSE06": 0.59, "DD-PBE0": 0.6, "HISS": 0.64, "HSE06, relaxed": 0.59}, "barrier's_range_across_methods": {"eV": 0.05, "percent_of_their_mean": 9}, "zero-point_change_eV": -0.01, "rates": {"100 °C": {"prefactor_THz": 4.1, "log10_of_the_rate_per_second": {"r²SCAN": 4.1, "HSE06": 4.7, "DD-PBE0": 4.5, "HISS": 4.0, "HSE06, relaxed": 4.7}, "range_in_decades": 0.7, "H's_rate_over_D's": 1.1}, "250 °C": {"prefactor_THz": 4.2, "log10_of_the_rate_per_second": {"r²SCAN": 6.5, "HSE06": 7.0, "DD-PBE0": 6.8, "HISS": 6.5, "HSE06, relaxed": 7.0}, "range_in_decades": 0.5, "H's_rate_over_D's": 1.1}, "400 °C": {"prefactor_THz": 4.2, "log10_of_the_rate_per_second": {"r²SCAN": 7.9, "HSE06": 8.2, "DD-PBE0": 8.1, "HISS": 7.8, "HSE06, relaxed": 8.2}, "range_in_decades": 0.4, "H's_rate_over_D's": 1.1}}}]}], "note_on_the_runs": "A run of rough relaxations has up to four, with the time of all and the steps of the longest.", "run_times": ["rough r²SCAN relaxations of a search, in our DFT code, 11 runs (169 atoms): 102 to 518 s each on 8 vCPUs (AMD EPYC, Intel Xeon).", "rough r²SCAN bands, with their saddles and descents, in our DFT code, 41 runs (169 atoms): 168 to 2,806 s each on 8 vCPUs (AMD EPYC).", "r²SCAN saddle search and single point, in our DFT code, 6 runs (169 atoms): 332 to 687 s each on 8 vCPUs (AMD EPYC).", "single points in HSE06, DD-PBE0, HISS, with the search for lower states, in our DFT code, 10 runs (169 atoms): 41 to 53 s each on one H200.", "HSE06 saddle search and single point, in our DFT code, 5 runs (169 atoms): 30 to 43 s each on one H200.", "r²SCAN relaxation and single point, in our DFT code, 5 runs (169 atoms): 214 to 395 s each on 8 vCPUs (AMD EPYC).", "HSE06 relaxation and single point, in our DFT code, 5 runs (169 atoms): 23 to 57 s each on one H200.", "the whole cell's rough r²SCAN force constants, by finite differences, in our DFT code, 7 runs (169 atoms): 198 to 467 s each on one H200.", "the whole cell's rough r²SCAN force constants, by finite differences, in our DFT code, 3 runs (169 atoms): 209 to 281 s each on one H100.", "single points in r²SCAN, HSE06, DD-PBE0, HISS, with the search for lower states, in our DFT code, 6 runs (169 atoms): 44 to 59 s each on one H100."]}